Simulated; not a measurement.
{"formula": "Mg2MnGa3", "space_group": "Cmcm", "property": "magnetic ground state among collinear orders", "method": {"name": "r²SCAN", "program": "dft", "known_error": "On metals of V to Ni other than oxides and halides in our tests, it told rightly whether a magnet has a net moment or is an antiferromagnet in 82 of 96, made strong magnets' net moments 14% too large on average, and gave moments to 13 of 22 that have no magnetic order. Its competing phases and elements may have used any of our builds. Put on one zero, their energies agreed within 0.13 meV per atom in nine of ten, but about one magnetic run in fifty ended in another state."}, "notes": ["The moments are spins alone, and a site's is that within a sphere whose radius is about 0.4 of its atom's shortest bond.", "A label such as Ga2 counts that element's sites, in the structure's order.", "Plain r²SCAN's moments in the antiferromagnetic metals that we tested were about right where the measured ones are large, but 1 to 2 μB too high where those are about 2 μB or less. Plain r²SCAN also gives moments, small or large, to many metals that have no magnetic order."], "caution": "Some of these results are doubtful; see the notes after them.", "values": {"magnetic_order": "antiferromagnetic", "kind_of_order_is_decided_in_this_method": true, "net_moment_μB_per_formula_unit": 0.0, "site_moments_μB": {"Mn": [3.18, -3.18], "Ga2": [0.06, -0.06]}, "list_of_orders": [{"order": "the ground state's order (spins opposed in 1/3 of the Mn–Mn pairs at 5.13 Å and all at 5.28 Å)", "energy_meV_per_magnetic_atom": -67}, {"order": "spins opposed in 1/3 of the Mn–Mn pairs at 5.13 Å and half at 5.28 Å", "energy_meV_per_magnetic_atom": -35}, {"order": "spins opposed in 2/3 of the Mn–Mn pairs at 5.13 Å and all at 5.28 Å", "energy_meV_per_magnetic_atom": -29}, {"order": "spins opposed in half of the Mn–Mn pairs at 5.13 Å and half at 5.28 Å", "energy_meV_per_magnetic_atom": -27}, {"order": "parallel spins", "energy_meV_per_magnetic_atom": 0}, {"order": "spins opposed in all of the Mn–Mn pairs at 5.13 Å and none at 5.28 Å", "energy_meV_per_magnetic_atom": 21}]}, "structure": {"cell": {"a": 5.459, "b": 8.745, "c": 8.52}, "sites": [["Mg", "8f", 0, 0.3271, 0.0654], ["Mn", "4c", 0, 0.8411, 0.25], ["Ga", "4a", 0, 0, 0], ["Ga", "8g", 0.2344, 0.5895, 0.25]], "relaxed_in": "r²SCAN", "starting_structure": "a calculated one from the Materials Project"}, "ground_state": {"method": "r²SCAN", "program": "dft", "energy_above_hull_meV_per_atom": 0}, "notes_on_the_results": {"notes": ["By their coarse meshes of k-points, the list's energies can be several meV off.", "Spins are opposed in all of the Mn–Mn pairs at 5.09 Å and in none at 5.15 Å. The spins form alternating (001) layers, 4.3 Å apart.", "This is the lowest state found from nine collinear starts. The list's distances and energies, per Mn, are from rougher runs with fewer k-points, on the structure relaxed from parallel spins. With the two compared states relaxed and with the full k-points, this state lies 54 meV per Mn below parallel spins. The list leaves out further states, from −21 up."]}}